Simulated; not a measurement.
{"formula": "Cs2TlBr3", "space_group": "C2/m", "property": "effective masses", "method": {"name": "r²SCAN+rVV10 without spin–orbit coupling or phonons, as the bare bands' conductivity masses, averaged over each edge's carriers at 300 K", "program": "The DFT code and BoltzTraP2 26.3.1"}, "notes": ["A carrier's mass is the harmonic mean over directions.", "The distance to the next band is the least at one k-point, among the states within 0.1 eV of the edge.", "Spin–orbit coupling on its heavy atoms can change the masses markedly.", "Coordinates of k are in the reciprocal axes of the conventional cell.", "The remaining notes are on the crystal's structure and ground state.", "Without spin–orbit coupling, the gap in r²SCAN+rVV10 of a halide of Tl or Pb is typically about 10% too narrow.", "With spin–orbit coupling a gap in r²SCAN+rVV10 is usually too narrow, so it needn't be nearer the real one than the gap without."], "caution": "Some of these results are doubtful; see the notes after them.", "values": {"electron_mass_mₑ": 0.67, "electron_masses_by_direction_mₑ": {"at 9° from a": 0.58, "along b": 0.61, "at 9° from the normal to the ab plane": 0.89}, "electron_density_of_states_mass_mₑ": 0.65, "effective_density_of_conduction_states_at_300_K_per_cm3": 1.3e+19, "conduction_bottom_at": "zone-boundary point k = (0, 0, 0.5)", "distance_to_the_next_conduction_band_eV": 0.78, "hole_mass_mₑ": 5.6, "hole_masses_by_direction_mₑ": {"at 11° from [10−1]": 3.8, "along b": 6.2, "at 11° from [101]": 9.0}, "hole_density_of_states_mass_mₑ": 8.4, "effective_density_of_valence_states_at_300_K_per_cm3": 6.1e+20, "valence_top_at": "near k = (0.13, 0, −0.18)", "distance_to_the_next_valence_band_eV": 0.0}, "structure": {"cell": {"a": 8.583, "b": 14.857, "c": 8.58, "beta": 109.53}, "sites": [["Cs", "2a", 0, 0, 0], ["Cs", "2d", 0, 0.5, 0.5], ["Cs", "4g", 0, 0.3382, 0], ["Tl", "4h", 0, 0.1682, 0.5], ["Br", "4i", 0.2273, 0, 0.7292], ["Br", "8j", 0.247, 0.1742, 0.2646]], "relaxed_in": "r²SCAN+rVV10", "starting_structure": "a calculated one from the Alexandria database"}, "ground_state": {"method": "r²SCAN+rVV10", "program": "dft", "energy_above_hull_meV_per_atom": 49, "magnetic_order": "none"}, "notes_on_the_results": {"on_the_method": {"known_error": "We have no test on bands as narrow as its holes', whose masses depend strongly on the functional, and whose real carriers often hop as small polarons."}}, "run_times": {"this_property": ["r²SCAN+rVV10 single point with band energies, 5 runs (12 atoms, 3×3×3 k-mesh): from 9 s (bands at 32 k-points) to 55 s (bands at 320 k-points) on 16 vCPUs, summing to 2.4 min.", "r²SCAN+rVV10 single point with band energies (12 atoms, 3×3×3 k-mesh, bands at 1 k-point): 13 s on 4 vCPUs (Intel Xeon).", "BoltzTraP2, band interpolation and Boltzmann transport (12 atoms, 3 bands, 488 irreducible k-points): 4 s on 4 vCPUs (AMD EPYC).", "Together these used 40 vCPU-minutes."]}}